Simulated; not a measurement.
{"formula": "ZnIn2Ga9", "space_group": "P4/mmm", "property": "Bader charges", "method": {"name": "r²SCAN, with Bader's analysis of the density", "program": "our DFT code", "known_error": "In our tests on over 100 crystals, our DFT code's and VASP's mean charges of an element differed by 0.01 e in the median, and by about 0.3 e at most, in perchlorates, where our DFT code's match a calculation with all the electrons."}, "notes": ["Sites are numbered by element in the order of the structure's list, and are given only where an element's atoms differ by 0.05 e or more.", "A Bader charge is not an oxidation state: in a salt it's usually smaller, and in an alloy it also counts how the atoms share the space.", "Our own script averages the atoms' charges, and gives any maximum of the density on a bond between two like atoms of a non-metal or metalloid to those atoms.", "Electrons between the atoms, as in an electride, count as an atom's unless the density has a maximum there."], "caution": "The crystal's structure or ground state is in some doubt; see the notes after the results.", "structure": {"cell": {"a": 3.836, "c": 15.88}, "sites": [["Zn", "1a", 0, 0, 0], ["In", "2g", 0, 0, 0.2925], ["Ga", "1c", 0.5, 0.5, 0], ["Ga", "2e", 0, 0.5, 0.5], ["Ga", "2h", 0.5, 0.5, 0.3709], ["Ga", "4i", 0, 0.5, 0.1382]], "relaxed_in": "r²SCAN", "starting_structure": "a calculated one from the Alexandria database"}, "values": {"mean_charges_e": {"Zn": 0.05, "In": 0.26, "Ga": -0.06}, "charges_of_unlike_sites_e": {"Ga1": -0.08, "Ga2": -0.04, "Ga3": -0.12, "Ga4": -0.05}, "mean_basin_volumes_Å3": {"Zn": 14.9, "In": 24.1, "Ga": 18.9}}, "ground_state": {"method": "r²SCAN", "program": "our DFT code", "energy_above_hull_meV_per_atom": 119, "magnetic_order": "none"}, "notes_on_the_results": {"notes": ["The remaining notes are on the crystal's structure and ground state.", "The crystal's relaxation moved far from the starting structure."]}, "run_times": {"this_property": ["Our DFT code, r²SCAN single point with Bader charges (12 atoms, 392 k-points): 42 s on 4 vCPUs (Intel Xeon)."]}}